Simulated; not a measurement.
{"formula": "MoTe2", "space_group": "P-6m2", "property": "infrared spectrum", "method": {"name": "r²SCAN+rVV10, from the harmonic vibrations at Γ and the Born charges, with the response to a field in r²SCAN", "program": "dft", "known_error": "In our tests of r²SCAN on 200 measured infrared and Raman lines of 41 crystals, half of the frequencies were within 1.6% and nine in ten within 7%, soft ones worst, but no intensity was compared with a measurement."}, "notes": ["By symmetry, the optical modes are 5A1′ + 5E″, seen in Raman spectra alone; 6A2″, seen in infrared spectra alone; and 6E′, seen in both Raman and infrared spectra.", "Only a few kinds of bond are examined in naming a mode's motion, so it may also stretch others.", "The lines are at their harmonic, transverse frequencies. Stability away from Γ wasn't calculated. Intensities are areas, averaged over directions and for a mole of the formula as it's written. A relative one has the largest as 100, and is null where symmetry forbids the line. Brackets give the direction of the field that is absorbed. Only the main shares of the kinetic energy are given.", "The values leave out spin–orbit coupling.", "The remaining notes are on the crystal's structure and ground state.", "Without spin–orbit coupling, a narrow gap in r²SCAN+rVV10 of a compound of Sb, Te, Hg or Tl can be too wide as well as too narrow."], "caution": "Some of these results are doubtful; see the notes after them.", "values": {"infrared_active_lines": 12, "strongest_line_cm-1": 238, "its_intensity_km_per_mol": 225, "total_intensity_km_per_mol": 291, "highest_polar_longitudinal_frequency_cm-1": 294, "lines": [{"frequency_cm-1": 11, "symmetry": "E′ (⊥ c)", "relative_intensity": 0, "raman_active": true, "kinetic_energy": "Te 73%, Mo 27%"}, {"frequency_cm-1": 13, "symmetry": "E″", "relative_intensity": null, "raman_active": true, "kinetic_energy": "Te 73%, Mo 27%"}, {"frequency_cm-1": 19, "symmetry": "E′ (⊥ c)", "relative_intensity": 0, "raman_active": true, "kinetic_energy": "Te 73%, Mo 27%"}, {"frequency_cm-1": 23, "symmetry": "A2″ (∥ c)", "relative_intensity": 0, "raman_active": false, "kinetic_energy": "Te 72%, Mo 28%"}, {"frequency_cm-1": 23, "symmetry": "A1′", "relative_intensity": null, "raman_active": true, "kinetic_energy": "Te 72%, Mo 28%"}, {"frequency_cm-1": 33, "symmetry": "A2″ (∥ c)", "relative_intensity": 0, "raman_active": false, "kinetic_energy": "Te 72%, Mo 28%"}, {"frequency_cm-1": 118, "symmetry": "E″", "relative_intensity": null, "raman_active": true, "kinetic_energy": "Te 100%"}, {"frequency_cm-1": 119, "symmetry": "E″", "relative_intensity": null, "raman_active": true, "kinetic_energy": "Te 100%"}, {"frequency_cm-1": 119, "symmetry": "E′ (⊥ c)", "relative_intensity": 0, "raman_active": true, "kinetic_energy": "Te 100%"}, {"frequency_cm-1": 120, "symmetry": "E″", "relative_intensity": null, "raman_active": true, "kinetic_energy": "Te 100%"}, {"frequency_cm-1": 174, "symmetry": "A1′", "relative_intensity": null, "raman_active": true, "kinetic_energy": "Te 100%"}, {"frequency_cm-1": 176, "symmetry": "A2″ (∥ c)", "relative_intensity": 0, "raman_active": false, "kinetic_energy": "Te 100%"}, {"frequency_cm-1": 176, "symmetry": "A1′", "relative_intensity": null, "raman_active": true, "kinetic_energy": "Te 100%"}, {"frequency_cm-1": 178, "symmetry": "A1′", "relative_intensity": null, "raman_active": true, "kinetic_energy": "Te 100%"}, {"frequency_cm-1": 238, "symmetry": "E′ (⊥ c)", "relative_intensity": 100, "raman_active": true, "kinetic_energy": "Mo 73%, Te 27%", "motion": "stretches Mo–Te"}, {"frequency_cm-1": 238, "symmetry": "E″", "relative_intensity": null, "raman_active": true, "kinetic_energy": "Mo 73%, Te 27%", "motion": "stretches Mo–Te"}, {"frequency_cm-1": 238, "symmetry": "E′ (⊥ c)", "relative_intensity": 19, "raman_active": true, "kinetic_energy": "Mo 73%, Te 27%", "motion": "stretches Mo–Te"}, {"frequency_cm-1": 238, "symmetry": "E′ (⊥ c)", "relative_intensity": 1, "raman_active": true, "kinetic_energy": "Mo 73%, Te 27%", "motion": "stretches Mo–Te"}, {"frequency_cm-1": 290, "symmetry": "A2″ (∥ c)", "relative_intensity": 10, "raman_active": false, "kinetic_energy": "Mo 73%, Te 27%", "motion": "stretches Mo–Te"}, {"frequency_cm-1": 293, "symmetry": "A1′", "relative_intensity": null, "raman_active": true, "kinetic_energy": "Mo 72%, Te 28%", "motion": "stretches Mo–Te"}, {"frequency_cm-1": 294, "symmetry": "A2″ (∥ c)", "relative_intensity": 0, "raman_active": false, "kinetic_energy": "Mo 72%, Te 28%", "motion": "stretches Mo–Te"}, {"frequency_cm-1": 294, "symmetry": "A2″ (∥ c)", "relative_intensity": 0, "raman_active": false, "kinetic_energy": "Mo 72%, Te 28%", "motion": "stretches Mo–Te"}]}, "structure": {"cell": {"a": 3.547, "c": 28.715}, "sites": [["Mo", "1a", 0, 0, 0], ["Mo", "1d", "1/3", "2/3", 0.5], ["Mo", "2g", 0, 0, 0.2523], ["Te", "2g", 0, 0, 0.4376], ["Te", "2h", "1/3", "2/3", 0.0624], ["Te", "2i", "2/3", "1/3", 0.1899], ["Te", "2i", "2/3", "1/3", 0.3147]], "relaxed_in": "r²SCAN+rVV10", "starting_structure": "a calculated one from the Open Quantum Materials Database"}, "ground_state": {"method": "r²SCAN+rVV10", "program": "dft", "energy_above_hull_meV_per_atom": 8, "magnetic_order": "none"}, "notes_on_the_results": {"notes": ["The Born charges, as means over directions and each element's atoms, are −2.49 for Mo and 1.24 for Te. A line's dipole needn't follow from the mean Born charges, since their principal values run from −3.12 to −1.18 for Mo and from 0.59 to 1.57 for Te.", "The lowest vibration at Γ, at 11 cm⁻¹, is too near zero to tell whether the crystal would distort.", "The remaining notes are on the crystal's structure and ground state.", "The crystal lies 8 meV per atom above another structure of this formula, a measured one (COD 9009147) in space group P6_3/mmc."]}, "run_times": {"this_property": ["r²SCAN+rVV10 finite-difference Γ-point phonons with their ground state (12 atoms, 162 k-points): 2.5 min on 16 vCPUs (AMD EPYC).", "r²SCAN DFPT permittivity and Born charges with their ground state (12 atoms, 162 k-points, further k-points of its own for the field's response): 43 s on 16 vCPUs (AMD EPYC).", "Together these used 51 vCPU-minutes."]}}